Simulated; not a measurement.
{"material": "A free film of anatase (I4₁/amd) TiO2 with (101) faces, 4 layers of cations thick, in a 2×1 cell, at its crystal's own lattice, with 4 × (HF taken up) on each face of the cell", "series": ["A free film of anatase (I4₁/amd) TiO2 with (101) faces, 4 layers of cations thick, in a 2×1 cell, at its crystal's own lattice, with both faces ended alike. What changes is the ending.", "A free film of anatase (I4₁/amd) TiO2 with (101) faces, 4 layers of cations thick, in a 2×1 cell, at its crystal's own lattice, with n × (HF taken up) on each face of the cell. What changes is the number n."], "method": "Plane-wave PAW DFT in VASP 6.6.1, with static nuclei and a 600 eV cutoff, on a neutral periodic film of Ti16O32F8H8 with 14 Å of vacuum and a dipole correction. It was cut from the crystal's r²SCAN+rVV10 structure (indexed on a cell of 3.775, 3.775 and 9.530 Å at 90.0°, 90.0° and 90.0°), with a face of 7.549 × 5.462 Å at 69.8°. Energies are on a 1×3 k-mesh that is shifted off Γ. Levels are on a 2×2 one with Γ, which can miss a band's edge, and so are HSE06's energies, as differences from r²SCAN+rVV10's. One-shot HSE06 is HSE06's energy and levels on r²SCAN+rVV10's orbitals, without self-consistency. There is no vibrational energy, substrate or electrode. The learned potential PET-MAD, with an electrostatic term of ours, relaxed 1080 arrangements of a face on 2 cuts of the crystal, with the inside held, and then 64 whole films. It also relaxed 2 starts made from the forms that like films take at another thickness or strain, in a smaller cell or in a like compound. With steps from PET-MAD, r²SCAN+rVV10 relaxed 6 structures, and this is the lowest that keeps the phase. The others ended +0.00, +0.66, +0.67, +0.73 and +0.73 eV from it. No larger cell was searched, and no other phase unless this film or a like one fell into it. Its cations were cut only as they can be in the face's smallest cell. Every atom was free, with no symmetry. The other functionals' values are single points on that structure and on its crystal's. By our own marks, a film keeps its phase if at most a twentieth of its middle layers' bonds break, as few are new, and as vectors they lie within 0.35 Å of the crystal's on average. A bond that moves by over 1.2 Å counts as broken.", "known_errors": ["We have no measured energy for this sort of ending.", "The crystals' ionisation energies in HSE06, one-shot or self-consistent, against 9 from photoemission on oxides and GaN: 7% off on average (our mark is 10%), and 3 are too large in size; the changes between them are 71% off (mark 50%), and 24 of 27 go the right way. This missed our marks.", "A search with twice the effort, from another seed, found a lower form, by over 0.02 J/m², in 3 of 34 films with an ending or moved ions that keep their phase. The largest gain was 0.09 J/m², or 8% of their mean surface energy.", "The records give the forms so found, but a film with no such start may have missed as much.", "With hydrogen on the faces, the levels depend on which of several nearly tied arrangements is lowest. In 33 of our first 94 watered films with several forms, those within 0.1 eV of each other differed by over 0.5 eV in the vacuum's step, and by up to 1.9 eV, or 30% of an ionisation energy.", "In PBEsol, Quantum ESPRESSO's energies for each area differ from VASP's by 1.1% on average, in 82 of our bare films.", "On average over the 83 of our bare TiO2 films that had both, one-shot HSE06 differs from self-consistent HSE06 by 1.2% in the energy for each area, -0.04 eV (-0.4%) in the ionisation energy and +0.40 eV (+10.1%) in the gap.", "All these functionals put the anatase, brookite and α-PbO₂-type crystals under rutile, but calorimetry has the first two 27 and 7 meV per cation over it (Ranade et al., 2002), so comparisons of TiO2's phases are biased against rutile."], "thickness_at_the_crystal's_density_nm": 1.4, "r²SCAN+rVV10_phase": "Of the 72 bonds that its middle has as cut, it has broken 0, and it has made 0 new. As vectors they lie 0.06 Å from the crystal's. The coordination there is 6.0. So it keeps its phase.", "energies": {"about": "The film's energy over that of its crystal and the gases, for the area of its two faces, so it's their mean. The cell takes up 8 HF, as free molecules at 0 K.", "surface_energy_J_per_m2": {"r²SCAN+rVV10": -1.173, "r²SCAN": -1.2, "PBEsol": -1.107, "LDA": -1.403, "one-shot HSE06": -1.026}, "the_compound's_usual_phase": "rutile (P4₂/mnm)", "the_film's_energy_over_that_phase's_crystal_and_the_gases_meV_per_cation": {"r²SCAN+rVV10": -358.5, "r²SCAN": -404.6, "PBEsol": -397.7, "LDA": -459.4, "one-shot HSE06": -400.2}, "its_own_crystal's_part_of_that_meV_per_cation": {"r²SCAN+rVV10": -4.3, "r²SCAN": -42.5, "PBEsol": -63.4, "LDA": -35.8, "one-shot HSE06": -90.5}, "coverage": "10.34 × (HF taken up) per nm²", "energy_of_the_change_from_the_bare_film_eV": {"for": "each (HF taken up)", "r²SCAN+rVV10": -1.218, "r²SCAN": -1.127, "PBEsol": -1.021, "LDA": -1.319, "one-shot HSE06": -0.967, "methods_agree_on_the_sign": "yes"}}, "r²SCAN+rVV10_stress": {"about": "The film's stress beyond its crystal's, as the mean of its two faces. It's positive where a face would shrink, and x is along the cell's first axis.", "surface_stress_N_per_m": {"xx": 0.46, "yy": 0.01, "xy": 0.45}}, "levels_eV": {"the_top's_vacuum_over_the_bottom's": {"r²SCAN+rVV10": 0.0, "r²SCAN": 0.0, "PBEsol": 0.0, "LDA": 0.0}, "about_the_edges": "Against the vacuum beside each face. The film's own edges are its last filled and first empty levels, wherever in the film they lie. The crystal's edges are those of the bulk, placed by the mean potential at the middle layers' cations, so they leave out surface states and confinement.", "the_film's_own_edges": {"r²SCAN+rVV10": {"top": {"ionisation_energy": 8.31, "electron_affinity": 5.51}, "bottom": {"ionisation_energy": 8.31, "electron_affinity": 5.51}, "gap": 2.8}, "one-shot HSE06": {"top": {"ionisation_energy": 9.02, "electron_affinity": 4.7}, "bottom": {"ionisation_energy": 9.01, "electron_affinity": 4.69}, "gap": 4.32}}, "the_crystal's_edges": {"r²SCAN+rVV10": {"top": {"ionisation_energy": 8.27, "electron_affinity": 5.73}, "bottom": {"ionisation_energy": 8.27, "electron_affinity": 5.72}, "gap": 2.54}, "one-shot HSE06": {"top": {"ionisation_energy": 8.97, "electron_affinity": 4.92}, "bottom": {"ionisation_energy": 8.97, "electron_affinity": 4.91}, "gap": 4.06}}, "change_in_the_crystal's_ionisation_energy_from_the_bare_film_as_the_faces'_mean": {"r²SCAN+rVV10": 0.53, "one-shot HSE06": 0.53, "methods_agree_on_the_sign": "yes"}}, "r²SCAN+rVV10_structure": {"about": "Coordinations are Hoppe's effective ones, with their weighted bond lengths. An anion's charge is Bader's, with its hydrogens'. A face's anions are those down to 1.2 Å under its outer layer of cations.", "space_group_within_0.05_A": "P-1", "its_cut_leaves_two_like_faces": true, "the_crystal": {"coordination": 6.0, "bond_A": 1.945, "bader_charge_e": 2.36, "anions": ["8 O on 3 cations at 1.95 Å, -1.18 e"]}, "layers_of_cations_from_the_top": {"coordination": [5.6, 6.0, 6.0, 5.6], "bond_A": [1.922, 1.945, 1.945, 1.922], "bader_charge_e": [2.39, 2.36, 2.36, 2.39]}, "each_face's_anions_and_any_foreign_ones_inside": {"top": ["3 F on 1 cation at 1.83 Å, -0.68 e", "1 F on 2 cations at 2.02 Å, -0.75 e", "1 O on 2 cations at 1.81 Å, -1.05 e", "2 O on 3 cations at 1.96 Å, -1.17 e", "2 OH on 2 cations at 1.99 Å, -0.57 e", "1 OH2 on 1 cation at 2.13 Å, +0.10 e"], "bottom": ["3 F on 1 cation at 1.83 Å, -0.68 e", "1 F on 2 cations at 2.02 Å, -0.75 e", "1 O on 2 cations at 1.81 Å, -1.05 e", "2 O on 3 cations at 1.95 Å, -1.17 e", "2 OH on 2 cations at 1.99 Å, -0.57 e", "1 OH2 on 1 cation at 2.13 Å, +0.10 e"]}, "cell_A": [[7.549, 0.0, 0.0], [1.887, 5.125, 0.0], [0.0, 0.0, 31.1]], "fractional_positions": {"H": "0.3783 0.6918 0.7753; 0.5165 0.4401 0.7564; 0.1014 0.3273 0.7021; 0.7509 0.3451 0.6993; 0.7049 0.8327 0.3007; 0.3541 0.8507 0.2980; 0.9392 0.7372 0.2436; 0.0774 0.4857 0.2247", "F": "0.1228 0.7200 0.7676; 0.4645 0.1283 0.7417; 0.9475 0.1786 0.7218; 0.2821 0.8592 0.7032; 0.1737 0.3184 0.2968; 0.5082 0.9994 0.2781; 0.9911 0.0485 0.2586; 0.3330 0.4586 0.2325", "O": "0.5081 0.6158 0.7651; 0.7970 0.7921 0.7199; 0.1426 0.4615 0.6889; 0.6299 0.4590 0.6871; 0.5400 0.8947 0.6512; 0.0135 0.8814 0.6499; 0.8877 0.4500 0.6235; 0.3834 0.4639 0.6208; 0.2091 0.1622 0.6051; 0.7052 0.1784 0.6017; 0.5683 0.7443 0.5754; 0.0630 0.7352 0.5748; 0.4545 0.1647 0.5377; 0.9624 0.1627 0.5377; 0.3176 0.7311 0.5100; 0.8161 0.7347 0.5087; 0.6394 0.4436 0.4914; 0.1379 0.4473 0.4900; 0.4932 0.0155 0.4623; 0.0009 0.0136 0.4623; 0.3927 0.4428 0.4253; 0.8872 0.4340 0.4247; 0.7504 0.9998 0.3983; 0.2465 0.0158 0.3950; 0.0722 0.7143 0.3792; 0.5679 0.7281 0.3765; 0.4420 0.2965 0.3501; 0.9158 0.2834 0.3489; 0.8258 0.7188 0.3129; 0.3132 0.7164 0.3112; 0.6588 0.3856 0.2802; 0.9475 0.5615 0.2349", "Ti": "0.0279 0.8140 0.7145; 0.5506 0.8284 0.7109; 0.1156 0.5321 0.6264; 0.6179 0.5302 0.6253; 0.9768 0.0909 0.6000; 0.4740 0.1009 0.5990; 0.0487 0.8060 0.5136; 0.5479 0.8077 0.5133; 0.9075 0.3707 0.4868; 0.4068 0.3723 0.4864; 0.9815 0.0772 0.4011; 0.4788 0.0872 0.4001; 0.8377 0.6479 0.3747; 0.3399 0.6461 0.3737; 0.9052 0.3493 0.2892; 0.4279 0.3638 0.2856"}}, "notes_on_the_results": {"doubts": ["It lies on another cut of the crystal than the one that breaks the fewest bonds, on which it ended higher or left its phase. Its cut leaves part of a rumpled layer on each face, so each of its layers here joins parts of two. Like films may lie on either cut, and a difference between them can be mainly due to that.", "The bare film that its change counts from lies on another cut of the crystal, so that change includes rearranging the film from one cut to the other."]}, "run_times": ["a crystal's r²SCAN+rVV10 relaxation in VASP, with steps from PET-MAD, 2 runs (6 atoms): 218 to 370 s each on 8 vCPUs (AMD EPYC, Intel Xeon).", "a search of the faces with the learned potential PET-MAD, 7 runs (24 to 64 atoms): 86 to 937 s each on 16 vCPUs (AMD EPYC, Intel Xeon).", "a film's r²SCAN+rVV10 relaxation in VASP, with steps from PET-MAD, 7 runs (24 to 64 atoms): 481 to 1,823 s each on 16 vCPUs (AMD EPYC, Intel Xeon).", "relaxations with the learned potential PET-MAD, 4 runs (24 to 64 atoms): 19 to 39 s each on 8 vCPUs (AMD EPYC).", "a film's single points in VASP, in r²SCAN+rVV10, r²SCAN, PBEsol and the LDA, with Bader's charges by critic2, 2 runs (24 to 64 atoms): 494 to 1,476 s each on 16 vCPUs (Intel Xeon).", "a film's one-shot HSE06 single point in VASP, after one in r²SCAN+rVV10, 2 runs (24 to 64 atoms): 247 to 1,686 s each on 16 vCPUs (AMD EPYC).", "a crystal's single points in VASP, in r²SCAN+rVV10, r²SCAN, PBEsol and the LDA, with Bader's charges by critic2, 4 runs (6 to 12 atoms): 102 to 302 s each on 8 vCPUs (AMD EPYC, Intel Xeon).", "a crystal's one-shot HSE06 single point in VASP, after one in r²SCAN+rVV10, 4 runs (6 to 12 atoms): 72 to 351 s each on 8 vCPUs (AMD EPYC, Intel Xeon).", "a film's HSE06 single point in VASP, after one in r²SCAN+rVV10 (24 atoms): 4,934 s on 16 vCPUs (AMD EPYC).", "a crystal's HSE06 single point in VASP, after one in r²SCAN+rVV10 (6 atoms): 1,306 s on 16 vCPUs (AMD EPYC).", "a molecule's r²SCAN+rVV10 relaxation in VASP, and its single points in the other functionals (2 atoms): 496 s on 16 vCPUs (AMD EPYC)."]}